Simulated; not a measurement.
{"formula": "Li3Tc2O6", "space_group": "C2/m", "property": "refractive index and optical absorption", "method": {"name": "r²SCAN by independent particles, moved to HSE06's gap, without excitons, local fields, phonons or spin–orbit coupling", "program": "dft", "known_error": "We have no test on magnets, and in our tests on 54 other crystals with direct gaps over 1.2 eV, it missed the refractive index measured below the gap by 3% on average."}, "notes": ["The onsets share the error of HSE06's gap. In our one test on a magnet of a 4d or 5d metal HSE06's gap was about 2 eV wider than the measured one, and in 44 magnetic insulators of 3d metals it missed by 0.7 eV on average.", "The remaining notes are on the crystal's structure and ground state.", "r²SCAN can choose the wrong magnetic order, or give one to a crystal that really has none."], "caution": "Some of these results are doubtful; see the notes after them.", "structure": {"cell": {"a": 5.07, "b": 8.565, "c": 5.069, "beta": 105.68}, "sites": [["Li", "2a", 0, 0, 0], ["Li", "4h", 0, 0.1637, 0.5], ["Tc", "4g", 0, 0.356, 0], ["O", "4i", 0.2533, 0, 0.7457], ["O", "8j", 0.2379, 0.1815, 0.2138]], "relaxed_in": "r²SCAN", "starting_structure": "a calculated one from the Open Quantum Materials Database"}, "values": {"refractive_index_at_long_wavelengths": 3.88, "electronic_permittivity": 15.1, "refractive_index_at_589_nm": 2.99, "refractive_index_at_589_nm_by_polarisation": {"at 52° from a": 2.21, "at 36° from c": 2.7, "at 7° from b": 3.84}, "birefringence_at_long_wavelengths": 2.932, "birefringence_at_589_nm": 1.635, "abbe_number": null, "onset_of_direct_absorption_at_1_per_μm_eV": 0.65, "onset_above_band_gap_eV": 0.09, "onset_of_direct_absorption_at_10_per_μm_eV": 0.67, "direct_absorption_at_589_nm_per_μm": 19, "efficiency_of_an_ideal_solar_cell_0.5_μm_thick_by_direct_absorption_percent": 12.6}, "ground_state": {"method": "r²SCAN", "program": "dft", "energy_above_hull_meV_per_atom": 55, "magnetic_order": "antiferromagnetic"}, "notes_on_the_results": {"notes": ["Every transition is moved up by 0.41 eV, which makes the least direct gap 0.65 eV, as in HSE06. The band gap in HSE06 is 0.56 eV, and without phonons nothing is absorbed between the two.", "The transition across r²SCAN's least direct gap is weak: its Kane energy 2|p|²/m is 0.13 eV, as a mean over polarisations. No transition at that point up to 3.0 eV higher has a mean Kane energy of 1 eV. But absorption is strong just above that gap, so the transition across the least direct gap doesn't describe the edge.", "Some polarisation reaches 1 per μm at 0.65 eV, and at 0.73 eV all of them do, a spread of 0.09 eV. The first polarisation lies at 28° from a and the last nearly perpendicular to the ab plane, 87° apart.", "Up to 8 eV, the mean ε₂, smoothed by 0.1 eV, has peaks of 26 at 0.8 eV, 6.0 at 2.2 eV, 4.2 at 3.4 eV and 10 at 4.1 eV.", "Light of 589 nm lies above the direct gap, so the index there is the real part of a complex one, which we haven't tested and which can change fast with the wavelength. The mean index doesn't rise from 656 nm to 486, where it is 3.08 and 1.85, so it has no Abbe number.", "Sunlight (AM1.5G) offers 64.6 mA/cm² above the band gap of 0.56 eV, of which a film 500 nm thick on a mirror, with no reflection at its front, absorbs 48.2 by direct transitions. With only the radiative loss of a perfect absorber with that gap, a film's efficiency would be 12.6%. That is as uncertain as the absorption near the edge.", "The shift exceeds the gap that it corrects, so the strength of the absorption near the edge is uncertain. Where that absorption is strong, the index is uncertain too, even at long wavelengths. In a magnet one shift for all transitions is crude, and those within an ion's own shell, which colour many such crystals, are missing. Its magnetic order, with its orbitals, has less symmetry than the given structure, and so adds to any difference between polarisations. Domains, or warmth, would average that part out.", "HSE06 can hold up moments and open a false gap in a compound of a 4d or 5d metal that is really a metal, as many ruthenates and molybdates are.", "The remaining notes are on the crystal's structure and ground state.", "In its magnetic order, a distortion strains the crystal by up to 0.3% and shifts atoms by up to 0.04 Å, which is averaged out in the structure that is given.", "Without a U, the gap in r²SCAN of a compound with moments on an open d shell can be several times too narrow."]}, "run_times": {"this_property": ["HSE06 single point with band energies, 5 runs (22 atoms, 32 k-points, spin-polarised): from 48 s (bands at 8 k-points) to 66 s (bands at 15 k-points) on 16 vCPUs (Intel Xeon), summing to 5.0 min.", "PBEsol+U single point, 6 runs (22 atoms, 12 k-points, spin-polarised): 10 to 17 s each on 4 vCPUs (Intel Xeon), summing to 73 s.", "PBEsol+U search for the lowest filling of the orbitals (22 atoms, 12 k-points, spin-polarised, light settings): 82 s on 4 vCPUs (Intel Xeon).", "r²SCAN single point with independent-particle optics (22 atoms, 192 k-points, 148 bands, k·p interpolation between the k-points, spin-polarised): 1.8 min on 16 vCPUs (Intel Xeon).", "r²SCAN single point with independent-particle optics (22 atoms, 192 k-points, 1 k-point for the optics, 45 empty bands, spin-polarised): 37 s on 16 vCPUs (Intel Xeon).", "Together these used 2.1 vCPU-hours."]}}